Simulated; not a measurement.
{"formula": "LaIrIn3", "space_group": "Pnma", "property": "electric field gradients and quadrupole couplings", "method": {"name": "r²SCAN", "program": "dft", "known_error": "These runs use's own PAW data, which differ from the ground state's."}, "notes": ["The gradients are for atoms at rest. Vzz is the tensor's principal value of largest size. A coupling is the size of eQVzz/h, for the isotope's tabulated quadrupole moment Q (Stone, IAEA, INDC(NDS)-0833, 2021). A site's number counts its element's sites in the structure's order.", "Spin–orbit coupling is left out, which can move the gradients at and beside Ir and In. In our tests it moved some heavy elements' by next to nothing, and Bi's in Bi₂Se₃ by over half."], "caution": "Some of these results are doubtful; see the notes after them.", "values": {"sites": {"La": {"Vzz_1e21_V_per_m2": 11.4, "asymmetry": 0.71, "isotope": "139La", "quadrupole_coupling_size_MHz": 56.6, "highest_NQR_line_MHz": 11.5}, "Ir": {"Vzz_1e21_V_per_m2": 3.77, "asymmetry": 0.05, "Vzz_axis": "at 39° to its shortest bond (to In)", "isotope": "191Ir", "quadrupole_coupling_size_MHz": 74.3, "highest_NQR_line_MHz": 37.2}, "In1": {"Vzz_1e21_V_per_m2": 8.43, "asymmetry": 0.92, "isotope": "115In", "quadrupole_coupling_size_MHz": 157, "highest_NQR_line_MHz": 24.3}, "In2": {"Vzz_1e21_V_per_m2": 12.0, "asymmetry": 0.36, "isotope": "115In", "quadrupole_coupling_size_MHz": 223, "highest_NQR_line_MHz": 36.8}, "In3": {"Vzz_1e21_V_per_m2": -27.6, "asymmetry": 0.29, "isotope": "115In", "quadrupole_coupling_size_MHz": 515, "highest_NQR_line_MHz": 85.2}}}, "structure": {"cell": {"a": 9.13, "b": 4.495, "c": 11.769}, "sites": [["La", "4c", 0.2053, 0.25, 0.0042], ["Ir", "4c", 0.1198, 0.25, 0.3586], ["In", "4c", 0.0538, 0.25, 0.5869], ["In", "4c", 0.3519, 0.25, 0.7116], ["In", "4c", 0.3987, 0.25, 0.2917]], "relaxed_in": "r²SCAN", "starting_structure": "a calculated one from the Alexandria database"}, "ground_state": {"method": "r²SCAN", "program": "dft", "energy_above_hull_meV_per_atom": 37, "magnetic_order": "none"}, "notes_on_the_results": {"notes": ["At Ir, a coarser mesh of k-points changes the gradient by 5%.", "Among the atoms of Ir, Vzz lies along 2 different directions.", "By Löwdin's projections in the DFT code, Ir's d orbitals hold 8.18 electrons, and dxy + dx²−y² − (dxz + dyz)/2 − dz² is +0.03, with z along the axis of Vzz. These counts move charge from anions to cations, so they compare only between sites with like neighbours, and to about 0.03 electron. A positive imbalance makes Vzz more positive, but uneven p orbitals, which aren't counted, often outweigh it.", "The gradient at Ir is less sure than the known error says.", "At La, In1, In2 and In3, a coarser mesh of k-points may change the gradient by up to a quarter, or by 0.04 × 10²¹ V/m² where it is small.", "Where the asymmetry is near 1, Vzz's sign and axis say little."]}, "run_times": {"this_property": ["r²SCAN single point with electric field gradients (20 atoms, 400 k-points): 82 s on 4 vCPUs (Intel Xeon).", "r²SCAN single point with electric field gradients on a coarser k-mesh as a check (20 atoms, 192 k-points): 36 s on 4 vCPUs (AMD EPYC).", "r²SCAN single point (20 atoms, 192 k-points): 54 s on 16 vCPUs (Intel Xeon).", "Together these used 22 vCPU-minutes."]}}